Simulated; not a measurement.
{"formula": "HgAsP", "space_group": "R3m", "property": "relaxed structure and formation energy", "method": {"name": "r²SCAN+rVV10", "program": "our DFT code", "known_error": "On layered crystals in our tests, it missed measured formation enthalpies by 0.08 eV per atom and volumes by 1.9% on average. Its competing phases and elements may have used one too. Put on one zero, their energies agreed within 0.13 meV per atom in nine of ten, but about one magnetic run in fifty ended in another state."}, "notes": ["A learned potential took the relaxation's first steps, and DFT finished it. No distortion of lower symmetry was looked for, except any that an order of spins or orbitals brings, so the crystal may be unstable against one.", "The values with spin–orbit coupling rest on a further run, with no atom moved. All the others leave it out. In our tests on six compounds, our DFT code and VASP differed by 0.01 eV per atom on average in the coupling's effect on the formation energy.", "The hull is built from a list of measured and predicted phases of these elements, in the same method. Most of those were relaxed by a learned potential and then loosely by DFT, which in a few left the potential's cell as it was.", "Our list of phases has no other structure of this formula, so none was compared.", "Without spin–orbit coupling, a narrow gap in r²SCAN+rVV10 of a compound of Sb, Te, Hg or Tl can be too wide as well as too narrow."], "caution": "Some of these results are doubtful; see the notes after them.", "values": {"formation_energy_eV_per_atom": 0.062, "energy_above_hull_meV_per_atom": 62, "cohesive_energy_eV_per_atom": 2.39, "band_gap_eV": 0.56, "gap_is_direct": false, "least_direct_gap_eV": 1.35, "density_g_per_cm3": 6.87, "volume_Å3_per_atom": 24.71, "magnetic_order": "none", "formation_energy_with_spin_orbit_eV_per_atom": 0.084, "band_gap_with_spin_orbit_eV": 0.49, "least_direct_gap_with_spin_orbit_eV": 1.27, "dimensions_of_bonding": 2, "is_polar": true, "nearest_neighbours_Å": {"As–P": 2.37, "Hg–Hg": 3.41}, "neighbours": {"Hg": "6 Hg at 3.41 Å", "As": "3 P at 2.37 Å", "P": "3 As at 2.37 Å"}, "lowest_mixture_of_other_formulas": [{"formula": "As", "share_of_atoms": 0.333}, {"formula": "Hg", "share_of_atoms": 0.333}, {"formula": "P", "share_of_atoms": 0.333}], "energy_above_that_mixture_meV_per_atom": 62}, "structure": {"cell": {"a": 3.414, "c": 22.035}, "sites": [["Hg", "3a", 0, 0, 0], ["As", "3a", 0, 0, 0.4755], ["P", "3a", 0, 0, 0.2016]], "relaxed_in": "r²SCAN+rVV10", "before_relaxation": {"source": "a calculated one from the Alexandria database", "space_group": "R3m", "cell": {"a": 3.46, "c": 23.285}, "sites": [["Hg", "3a", 0, 0, 0], ["As", "3a", 0, 0, 0.4768], ["P", "3a", 0, 0, 0.2003]]}}, "notes_on_the_results": {"notes": ["With a gap as narrow as this crystal's, r²SCAN+rVV10 can put the wrong valley lowest, as it does in Ge.", "Through its 3 P, As shares corners with 6 As (As–P–As 92°). That count leaves out Hg.", "The strongest bonds, judged by their lengths, form layers, and the shortest contact between those is Hg–P at 3.51 Å.", "The formation energy is relative to solid Hg, grey As and black P (measured enthalpies usually start from red P or else from white P, which lies higher).", "No moments survive from a start with parallel spins.", "The band gap is indirect, from Γ to a point near k = (0.33, 0, 1.2). The least direct gap lies at the zone-boundary point k = (0, 0.5, 1). Here k is in the reciprocal axes of the conventional cell."]}, "run_times": {"relaxation_and_ground_state": ["The learned potential PET-MAD, first guess at the structure, which DFT may not use (3 atoms): 15 s on 4 vCPUs (AMD EPYC).", "Our DFT code, r²SCAN+rVV10 single point, 3 runs (3 atoms): from 5 s (200 k-points) to 8 s (196 k-points, spin-polarised) on 4 vCPUs (AMD EPYC), summing to 19 s.", "Our DFT code, r²SCAN+rVV10 relaxation, 2 runs (3 atoms): 9 s (338 k-points, 8 steps) and 10 s (578 k-points, 6 steps) on 4 vCPUs (AMD EPYC).", "Our DFT code, r²SCAN+rVV10 single point with band energies, 2 runs (3 atoms, 432 k-points): 7 s (bands at 67 k-points) and 10 s (bands at 181 k-points) on 4 vCPUs (AMD EPYC).", "Our DFT code, r²SCAN+rVV10+SOC single point with band energies (3 atoms, 200 k-points, bands at 10 k-points): 10 s on 4 vCPUs (AMD EPYC).", "Together these used 5.3 vCPU-minutes."]}}